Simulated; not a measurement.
{"fragment": "MoO(OH)", "formula": "MoHO2", "face": "tetragonal MoSi₂(110)", "about": "Part of a network of reactions for the thermal atomic layer deposition of MoSi2 on itself. The slab was cut from the crystal at rev-vdW-DF2's lattice (a = 3.215, c = 7.867 Å), and is 6.8 Å thick, with its lowest 50% of atoms held and Mo and Si outermost. In rev-vdW-DF2 its surface energy is 8% above that of the lowest face that was tried, (112), at chemical potentials midway between those of the film's equilibria with its two neighbouring solids. In rev-vdW-DF2's tests of this slab with Cl, CO and an adatom, a finer k-mesh than the energies' moved an energy of adsorption by up to 0.005 eV (0.2%), a wider cell (where the site was the same) by 0.007 eV (0.3%), and more held layers by 0.04 eV (2.1%), where the percentages are of those energies' mean size. The film is taken to be this form of the crystal, though it may grow in another, or be amorphous.", "method": "Plane-wave PAW DFT. rev-vdW-DF2 made the structures and vibrations, from starts that learned potentials proposed, and r²SCAN+rVV10, optB88-vdW and RPBE are single points on those structures. optB88-vdW is close kin to rev-vdW-DF2, so their agreement shows little, and RPBE has no dispersion, so it binds large fragments too weakly. A star marks what is adsorbed. Each fragment is alone in its cell on a clean face, where a film that grows is crowded and rough. Energies are electronic, with no zero-point energy unless they say so. The slab is Mo28Si56, with its lowest 42 atoms held, in a cell of 1.25 nm² by 22.5 Å, with a dipole correction. Its k-mesh is 2×2 shifted for structures and 3×3 for energies, which are extrapolated from a Gaussian smearing of 0.2 eV. Each energy had a search for lower electronic states. rev-vdW-DF2's also tested for a magnet, and the other methods have spin only where it found one. Free molecules and solids were relaxed in rev-vdW-DF2 too, in cells and meshes of their own, and each method has one cutoff for them and the slab. Atoms count as bonded within 1.22 times the sum of their covalent radii plus 0.1 Å, and hollows of different stacking aren't told apart. Wavenumbers are with the slab held still, so by the reduced mass the stretch of a bond to one of its atoms is too low, by up to about half where that atom is much the lighter.", "search": "The learned potential PET-MAD relaxed 112 starts, which were made by docking it at random sites. It then tried 64 changes to the lowest. Another learned potential relaxed 144 more starts. DFT relaxed 4 of the proposed structures.", "known_errors": ["Against 9 binding energies of H, O and small molecules on Ru, Rh and Ir, derived from measurements, the mean absolute error was 0.33 eV (29% of the mean size) in rev-vdW-DF2, 0.49 (43%) in r²SCAN+rVV10, 0.33 (29%) in optB88-vdW and 0.29 (25%) in RPBE. In rev-vdW-DF2, all of them were too strong. RPBE's error is mostly that of NH₃ and two alkanes, which it binds too weakly or not at all. In rev-vdW-DF2, 7 differences between them of over 0.2 eV (0.61 on average) were 25% off, and 100% had the right sign. So rev-vdW-DF2 missed our pass mark (0.2 eV and 25%, with differences under 50% off and 85% right in sign). Trends between faces are barely tested. No measured case had a halogen, a precursor or a large ligand, or was on Mo or a compound.", "In all 26 whole reactions that were checked against tabulated enthalpies (of metal halides, carbonyls and RuO₄), all four methods put the way from the gaseous precursor to the film too far uphill, by a mean 1.6 to 1.9 eV a molecule (47% to 57% of the mean size). Their spread doesn't show this error, and how it's shared among the steps is unknown.", "A random 75 early fragments were searched again, about three times as hard and from another seed. In rev-vdW-DF2 that found a state over 0.1 eV lower (3% of a mean formation energy) in 6 of them, by at most 0.8 eV. The larger ones among them had had about 50 to 65 starts on PET-MAD, where later ones have 112."], "first_starts_that_became_something_else_on_PET-MAD": {"MoO* + OH*": 2}, "formation_energy_eV": {"reaction": "Mo(solid) + 2 H2O(g) → MoO(OH)* + 1.5 H2(g)", "rev-vdW-DF2": -1.35, "r²SCAN+rVV10": -1.34, "optB88-vdW": -1.56, "RPBE": -0.68, "range": "0.88 eV, 71% of their mean size (0.22 eV without RPBE)", "signs": "agree"}, "in_rev-vdW-DF2": {"bonded": "Mo to 2 Mo and 2 Si; O to 1 Mo (×2)", "bonds_to_the_slab_Å": {"Mo1–Si(s)": [2.38, 2.38], "Mo1–Mo(s)": [2.86, 2.98], "O2–Mo(s)": [2.23], "O4–Mo(s)": [2.08]}, "own_bonds_Å": {"Mo1–O2": 2.01, "O2–H3": 0.97, "Mo1–O4": 1.82}, "bader_charge_e": -0.77, "bader_charges_e": {"Mo1": 0.82, "O2": -1.19, "H3": 0.58, "O4": -0.98}, "work_function_eV": {"clean": 4.45, "with_it": 4.17}, "d_band_centre_of_the_bonded_atoms_when_clean_eV": -0.11, "largest_move_of_a_slab_atom_Å": 0.17, "wavenumbers_cm-1": "75 129 131 154 234 264 287 395 533 634 725 3716", "poses_and_their_eV_above_it_on_the_structures_mesh": [["Mo to 2 Mo and 2 Si; O to 1 Mo (×2)", 0.0], ["Mo to 2 Mo and 2 Si; O to 1 Mo; O to 1 Mo and 1 Si", 0.29]], "structure_Å": "Mo1 0.00 0.00 1.87; O2 0.36 1.95 2.20; H3 0.40 2.63 2.89; O4 -0.38 -1.76 2.08; Si(s) 1.42 -0.19 -0.03; Si(s) -1.39 0.36 -0.03; Mo(s) -0.42 -2.16 0.05; Mo(s) 0.44 2.27 -0.01"}, "run_times": ["a search for a fragment's poses with the learned potential PET-MAD (88 atoms): 747 s on 16 vCPUs (Intel Xeon).", "relaxations with a learned potential, and not DFT (88 atoms): 26 s on one shared H100.", "rev-vdW-DF2 relaxation of a slab, 5 runs (84 to 88 atoms): 23 to 199 s each on 16 vCPUs (AMD EPYC, Intel Xeon).", "rev-vdW-DF2 single point on a slab, with a search for lower electronic states, 3 runs (84 to 88 atoms): 35 to 324 s each on 16 vCPUs (AMD EPYC, Intel Xeon).", "r²SCAN+rVV10 single point on a slab, with a search for lower electronic states, 2 runs (84 to 88 atoms): 251 to 311 s each on 16 vCPUs (Intel Xeon).", "optB88-vdW single point on a slab, with a search for lower electronic states, 2 runs (84 to 88 atoms): 63 to 85 s each on 16 vCPUs (Intel Xeon).", "RPBE single point on a slab, with a search for lower electronic states, 2 runs (84 to 88 atoms): 25 to 101 s each on 16 vCPUs (AMD EPYC, Intel Xeon).", "rev-vdW-DF2 force constants of an adsorbate by finite differences in the DFT code (88 atoms): 599 s on 16 vCPUs (Intel Xeon)."]}